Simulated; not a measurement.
{"formula": "Zr3O3N2", "space_group": "Cmcm", "property": "point defect", "of": {"defect": "O vacancy", "site": ["O", "8f", 0, 0.0436, 0.1156]}, "method": {"name": "HSE06 supercell at one k-point, with the atoms held where r²SCAN left them after a search in PBEsol, and corrected for its size", "program": "VASP 6.6.1, with our DFT code for the band gap and the permittivities, and pydefect 0.10.1 for the correction", "known_error": "Seven anion vacancies' levels were 0.5 eV from measured ones on average."}, "notes": ["The remaining notes are on the crystal's structure and ground state.", "The gap in r²SCAN is typically 20 to 30% too narrow, by our tests."], "caution": "Some of these results are doubtful; see the notes after them.", "values": {"host_band_gap_eV": 4.08, "stable_charges": [2, 1, 0], "further_charges_may_be_stable": true, "transition_levels": [{"charges": "+2/+1", "above_valence_band_eV": 2.36, "below_conduction_band_eV": 1.72}, {"charges": "+1/0", "above_valence_band_eV": 2.92, "below_conduction_band_eV": 1.16}]}, "structure": {"cell": {"a": 4.048, "b": 10.643, "c": 10.646}, "sites": [["Zr", "4c", 0, 0.1909, 0.25], ["Zr", "8f", 0, 0.1434, 0.5577], ["O", "4c", 0, 0.753, 0.25], ["O", "8f", 0, 0.0436, 0.1156], ["N", "8f", 0, 0.2987, 0.0789]], "relaxed_in": "r²SCAN", "starting_structure": "a calculated one from the Materials Project"}, "ground_state": {"method": "r²SCAN", "program": "our DFT code", "energy_above_hull_meV_per_atom": 7, "magnetic_order": "none"}, "notes_on_the_results": {"notes": ["Charges from +2 to 0 were calculated, in a supercell of 80 atoms whose images lie 10.6 Å apart. There, at one mean-value k-point, away from Γ, VASP relaxed seven defect structures with PBEsol, and then, with r²SCAN, the best at each charge that the defect held. A relaxation stops, often at its first step in the second functional, once it is predicted to gain under 4 meV more in the first or 8 meV in the second, and that gain is counted. One that runs out of steps may have up to 50 meV left. The size correction (after Kumagai and Oba) uses a static permittivity of 13 to 25 by axis. Of two sites it is on the one that is lowest at a charge of +2, by 0.57 eV in PBEsol. Its other charges were started only there, and on another site its levels may differ.", "VASP then ran HSE06 on three of the defect's structures and on the perfect cell, with the atoms held. Those are the states that were stable in r²SCAN or might become so, and the hybrid hasn't tested any other charge. The valence-band top is the perfect cell's highest level, moved by r²SCAN's step from its k-point to the true top, and the gap of 4.1 eV is HSE06's by our DFT code.", "As the Fermi level rises through the gap, the defect's charge goes from +2 to +1, then 0. (+2/+1) lies 2.36 eV above the valence-band top and 1.72 eV below the conduction-band bottom. (+1/0) lies 2.92 eV above the valence-band top and 1.16 eV below the conduction-band bottom. No negative state was found to be stable in the gap.", "Counting from the valence-band top, the study from r²SCAN's energies, in the same gap, has (+2/+1) at 2.25 eV; (+1/0) at 2.91 eV.", "At a charge of +2, its 3 nearest Zr (at first 2.08 to 2.13 Å away) move about 0.25 Å outwards. At a charge of +1, with one unpaired electron and 72% of the atoms' spin on three Zr, its 3 nearest Zr (at first 2.08 to 2.13 Å away) move about 0.1 Å outwards. At a charge of 0, its 3 nearest Zr (at first 2.08 to 2.13 Å away) move by under 0.05 Å on average.", "No run was made at a negative charge, since the search stops where PBEsol shows no level of the defect's own for more electrons, so such a state isn't ruled out.", "HSE06 often makes so wide a gap too narrow, by a few tenths of an eV or, in the widest, by over 2 eV, so levels may lie further from one edge or both than is given, and one just inside the true gap may be missed.", "Another form of this crystal is 4 meV per atom lower, so this one may be unstable to a distortion that this supercell can't hold."]}, "run_times": {"this_property": ["Our DFT code, r²SCAN single point (16 atoms, 48 k-points): 5 s on 4 vCPUs (AMD EPYC 9R45).", "Our DFT code, HSE06 single point with band energies (16 atoms, 24 k-points, bands at 2 k-points): 43 s on 16 vCPUs (Intel Xeon).", "Our DFT code, r²SCAN single point with band energies (16 atoms, 96 k-points, bands at 4 k-points): 10 s on 4 vCPUs (AMD EPYC 9R45).", "Our DFT code, r²SCAN DFPT Γ-point phonons, permittivity and Born charges with their ground state (16 atoms, 48 k-points, further k-points of its own for the field's response): 45 s on 16 vCPUs (AMD EPYC).", "pydefect, finite-size charge corrections, 9 runs: 2 to 4 s each on 4 vCPUs (Intel Xeon), summing to 24 s.", "Its runs, timed or not, include those on the perfect crystal, and the semilocal search for the defect's structures."]}}